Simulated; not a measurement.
{"formula": "C21H13CdNO4", "space_group": "P-1", "property": "electric field gradients and quadrupole couplings", "method": {"name": "r²SCAN+rVV10", "program": "dft", "known_error": "In our tests on 74 crystals, 83 quadrupole couplings of various elements lay typically 10% from the measured ones, and within 25% four times in five, though small ones can be far off."}, "notes": ["The gradients are for atoms at rest. Vzz is the tensor's principal value of largest size. A coupling is the size of eQVzz/h, for the isotope's tabulated quadrupole moment Q (Stone, IAEA, INDC(NDS)-0833, 2021). A site's number counts its element's sites in the structure's order.", "Our tests had no ²H, and no ¹⁴N in a molecule. Where water or a CH₃, NH₃ or NH₄ group turns, a measured coupling is an average, and can be far smaller.", "The remaining notes are on the crystal's structure and ground state.", "The gap in r²SCAN+rVV10 is typically 20 to 30% too narrow, by our tests."], "caution": "Some of these results are doubtful; see the notes after them.", "structure": {"cell": {"a": 7.675, "b": 10.469, "c": 11.573, "alpha": 111.43, "beta": 94.89, "gamma": 106.32}, "sites": [["N", "2i", 0.1622, 0.3448, 0.1148], ["H", "2i", 0.0319, 0.327, 0.3797], ["H", "2i", 0.0654, 0.4766, 0.2534], ["H", "2i", 0.1093, 0.0973, 0.2994], ["H", "2i", 0.1701, 0.2544, 0.718], ["H", "2i", 0.209, 0.9236, 0.1279], ["H", "2i", 0.2861, 0.2551, 0.9052], ["H", "2i", 0.317, 0.8608, 0.9281], ["H", "2i", 0.3002, 0.7251, 0.7247], ["H", "2i", 0.3776, 0.1502, 0.5907], ["H", "2i", 0.3605, 0.0296, 0.8175], ["H", "2i", 0.3636, 0.7241, 0.517], ["H", "2i", 0.4176, 0.9618, 0.3989], ["H", "2i", 0.4781, 0.6183, 0.3228], ["Cd", "2i", 0.2576, 0.5198, 0.0392], ["C", "2i", 0.0509, 0.1654, 0.6512], ["C", "2i", 0.0786, 0.0581, 0.5446], ["C", "2i", 0.079, 0.2915, 0.2914], ["C", "2i", 0.0998, 0.3773, 0.221], ["C", "2i", 0.1224, 0.1662, 0.2476], ["C", "2i", 0.126, 0.8418, 0.33], ["C", "2i", 0.1586, 0.7267, 0.2201], ["C", "2i", 0.1841, 0.1254, 0.1325], ["C", "2i", 0.2039, 0.2193, 0.0676], ["C", "2i", 0.2263, 0.9959, 0.0793], ["C", "2i", 0.2584, 0.0627, 0.5225], ["C", "2i", 0.281, 0.9579, 0.4177], ["C", "2i", 0.2683, 0.1823, 0.9534], ["C", "2i", 0.2868, 0.9613, 0.9673], ["C", "2i", 0.309, 0.0559, 0.9047], ["C", "2i", 0.3678, 0.5508, 0.8345], ["C", "2i", 0.3615, 0.6497, 0.6665], ["C", "2i", 0.3968, 0.6489, 0.5522], ["C", "2i", 0.4067, 0.5516, 0.7113], ["C", "2i", 0.4778, 0.5499, 0.4777], ["C", "2i", 0.4853, 0.4542, 0.6403], ["O", "2i", 0.0245, 0.6323, 0.1317], ["O", "2i", 0.2824, 0.6302, 0.8955], ["O", "2i", 0.324, 0.7265, 0.2213], ["O", "2i", 0.4181, 0.4647, 0.8739]], "relaxed_in": "r²SCAN+rVV10", "starting_structure": "a measured one from the Crystallography Open Database"}, "values": {"sites": {"N": {"Vzz_1e21_V_per_m2": -6.02, "asymmetry": 0.04, "Vzz_axis": "at 56° to its shortest bond (to C)", "isotope": "14N", "quadrupole_coupling_size_MHz": 2.98, "highest_NQR_line_MHz": 2.26}, "H1": {"Vzz_1e21_V_per_m2": 2.9, "asymmetry": 0.06, "isotope": "2H", "quadrupole_coupling_size_MHz": 0.2, "highest_NQR_line_MHz": 0.153}, "H2": {"Vzz_1e21_V_per_m2": 2.81, "asymmetry": 0.09, "isotope": "2H", "quadrupole_coupling_size_MHz": 0.194, "highest_NQR_line_MHz": 0.15}, "H3": {"Vzz_1e21_V_per_m2": 2.84, "asymmetry": 0.05, "isotope": "2H", "quadrupole_coupling_size_MHz": 0.196, "highest_NQR_line_MHz": 0.149}, "H4": {"Vzz_1e21_V_per_m2": 2.77, "asymmetry": 0.04, "isotope": "2H", "quadrupole_coupling_size_MHz": 0.191, "highest_NQR_line_MHz": 0.145}, "H5": {"Vzz_1e21_V_per_m2": 2.91, "asymmetry": 0.07, "isotope": "2H", "quadrupole_coupling_size_MHz": 0.201, "highest_NQR_line_MHz": 0.154}, "H6": {"Vzz_1e21_V_per_m2": 2.8, "asymmetry": 0.09, "isotope": "2H", "quadrupole_coupling_size_MHz": 0.194, "highest_NQR_line_MHz": 0.15}, "H7": {"Vzz_1e21_V_per_m2": 2.76, "asymmetry": 0.06, "isotope": "2H", "quadrupole_coupling_size_MHz": 0.191, "highest_NQR_line_MHz": 0.146}, "H8": {"Vzz_1e21_V_per_m2": 2.89, "asymmetry": 0.04, "isotope": "2H", "quadrupole_coupling_size_MHz": 0.2, "highest_NQR_line_MHz": 0.152}, "H9": {"Vzz_1e21_V_per_m2": 2.81, "asymmetry": 0.07, "isotope": "2H", "quadrupole_coupling_size_MHz": 0.194, "highest_NQR_line_MHz": 0.149}, "H10": {"Vzz_1e21_V_per_m2": 2.87, "asymmetry": 0.06, "isotope": "2H", "quadrupole_coupling_size_MHz": 0.198, "highest_NQR_line_MHz": 0.152}, "H11": {"Vzz_1e21_V_per_m2": 2.85, "asymmetry": 0.07, "isotope": "2H", "quadrupole_coupling_size_MHz": 0.197, "highest_NQR_line_MHz": 0.151}, "H12": {"Vzz_1e21_V_per_m2": 2.89, "asymmetry": 0.04, "isotope": "2H", "quadrupole_coupling_size_MHz": 0.2, "highest_NQR_line_MHz": 0.152}, "H13": {"Vzz_1e21_V_per_m2": 2.75, "asymmetry": 0.04, "isotope": "2H", "quadrupole_coupling_size_MHz": 0.19, "highest_NQR_line_MHz": 0.144}, "Cd": {"Vzz_1e21_V_per_m2": 9.87, "asymmetry": 0.78}, "C1": {"Vzz_1e21_V_per_m2": 3.4, "asymmetry": 0.14}, "C2": {"Vzz_1e21_V_per_m2": 3.01, "asymmetry": 0.09}, "C3": {"Vzz_1e21_V_per_m2": 2.57, "asymmetry": 0.26}, "C4": {"Vzz_1e21_V_per_m2": 3.33, "asymmetry": 0.6}, "C5": {"Vzz_1e21_V_per_m2": 3.88, "asymmetry": 0.17}, "C6": {"Vzz_1e21_V_per_m2": 2.5, "asymmetry": 0.5}, "C7": {"Vzz_1e21_V_per_m2": 3.62, "asymmetry": 0.32}, "C8": {"Vzz_1e21_V_per_m2": 2.77, "asymmetry": 0.16}, "C9": {"Vzz_1e21_V_per_m2": -2.51, "asymmetry": 0.83}, "C10": {"Vzz_1e21_V_per_m2": 2.81, "asymmetry": 0.36}, "C11": {"Vzz_1e21_V_per_m2": 3.04, "asymmetry": 0.24}, "C12": {"Vzz_1e21_V_per_m2": 3.2, "asymmetry": 0.21}, "C13": {"Vzz_1e21_V_per_m2": 2.71, "asymmetry": 0.34}, "C14": {"Vzz_1e21_V_per_m2": 3.4, "asymmetry": 0.17}, "C15": {"Vzz_1e21_V_per_m2": 3.23, "asymmetry": 0.14}, "C16": {"Vzz_1e21_V_per_m2": 3.72, "asymmetry": 0.39}, "C17": {"Vzz_1e21_V_per_m2": 3.16, "asymmetry": 0.21}, "C18": {"Vzz_1e21_V_per_m2": 2.77, "asymmetry": 0.33}, "C19": {"Vzz_1e21_V_per_m2": 2.42, "asymmetry": 0.5}, "C20": {"Vzz_1e21_V_per_m2": 2.96, "asymmetry": 0.09}, "C21": {"Vzz_1e21_V_per_m2": 3.48, "asymmetry": 0.1}, "O1": {"Vzz_1e21_V_per_m2": -11.7, "asymmetry": 0.76, "isotope": "17O", "quadrupole_coupling_size_MHz": 7.26, "highest_NQR_line_MHz": 2.0}, "O2": {"Vzz_1e21_V_per_m2": -10.9, "asymmetry": 0.6, "isotope": "17O", "quadrupole_coupling_size_MHz": 6.77, "highest_NQR_line_MHz": 1.91}, "O3": {"Vzz_1e21_V_per_m2": -10.6, "asymmetry": 0.75, "isotope": "17O", "quadrupole_coupling_size_MHz": 6.57, "highest_NQR_line_MHz": 1.81}, "O4": {"Vzz_1e21_V_per_m2": -10.7, "asymmetry": 0.89, "isotope": "17O", "quadrupole_coupling_size_MHz": 6.63, "highest_NQR_line_MHz": 1.79}}}, "ground_state": {"method": "r²SCAN+rVV10", "program": "dft", "energy_above_hull_meV_per_atom": 168, "magnetic_order": "none"}, "notes_on_the_results": {"notes": ["By Löwdin's projections, N's p orbital along the axis of Vzz holds 1.57 electrons, and the two across it 1.21 each on average. These counts move charge from anions to cations, so they compare only between sites with like neighbours, and to about 0.03 electron. In our tests such counts followed large changes of a gradient, but not always those of about 10%.", "Where the asymmetry is near 1, Vzz's sign and axis say little."]}, "run_times": {"this_property": ["r²SCAN+rVV10 single point with electric field gradients (80 atoms, 60 k-points): 40 s on 16 vCPUs (AMD EPYC).", "r²SCAN+rVV10 single point (80 atoms, 60 k-points): 72 s on 16 vCPUs (AMD EPYC).", "Together these used 30 vCPU-minutes."]}}